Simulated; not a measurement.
{"formula": "Sn(SCN)2", "space_group": "P-1", "property": "electric field gradients and quadrupole couplings", "method": {"name": "r²SCAN+rVV10", "program": "dft", "known_error": "In our tests on 74 crystals, 83 quadrupole couplings of various elements lay typically 10% from the measured ones, and within 25% four times in five, though small ones can be far off."}, "notes": ["The gradients are for atoms at rest. Vzz is the tensor's principal value of largest size. A coupling is the size of eQVzz/h, for the isotope's tabulated quadrupole moment Q (Stone, IAEA, INDC(NDS)-0833, 2021). A site's number counts its element's sites in the structure's order.", "Spin–orbit coupling is left out, which can move the gradients at and beside Sn. In our tests it moved some heavy elements' by next to nothing, and Bi's in Bi₂Se₃ by over half.", "The remaining notes are on the crystal's structure and ground state.", "The gap in r²SCAN+rVV10 is typically 20 to 30% too narrow, by our tests."], "values": {"sites": {"Sn": {"Vzz_1e21_V_per_m2": -17.2, "asymmetry": 0.09}, "C1": {"Vzz_1e21_V_per_m2": -3.42, "asymmetry": 0.08}, "C2": {"Vzz_1e21_V_per_m2": -3.35, "asymmetry": 0.01}, "N1": {"Vzz_1e21_V_per_m2": -1.36, "asymmetry": 0.39, "Vzz_axis": "towards a neighbouring C", "isotope": "14N", "quadrupole_coupling_size_MHz": 0.673, "highest_NQR_line_MHz": 0.569}, "N2": {"Vzz_1e21_V_per_m2": -2.71, "asymmetry": 0.49, "Vzz_axis": "towards a neighbouring C", "isotope": "14N", "quadrupole_coupling_size_MHz": 1.34, "highest_NQR_line_MHz": 1.17}, "S1": {"Vzz_1e21_V_per_m2": 19.5, "asymmetry": 0.37, "isotope": "33S", "quadrupole_coupling_size_MHz": 32.7, "highest_NQR_line_MHz": 16.7}, "S2": {"Vzz_1e21_V_per_m2": 19.3, "asymmetry": 0.25, "isotope": "33S", "quadrupole_coupling_size_MHz": 32.4, "highest_NQR_line_MHz": 16.4}}}, "structure": {"cell": {"a": 4.824, "b": 5.678, "c": 10.234, "alpha": 100.25, "beta": 96.84, "gamma": 93.66}, "sites": [["Sn", "2i", 0.1782, 0.1993, 0.2446], ["C", "2i", 0.1845, 0.3991, 0.8719], ["C", "2i", 0.2027, 0.748, 0.4999], ["N", "2i", 0.0809, 0.7737, 0.5935], ["N", "2i", 0.1402, 0.5904, 0.8498], ["S", "2i", 0.2619, 0.1399, 0.9038], ["S", "2i", 0.3826, 0.7175, 0.3753]], "relaxed_in": "r²SCAN+rVV10", "starting_structure": "a measured one from the Crystallography Open Database"}, "ground_state": {"method": "r²SCAN+rVV10", "program": "dft", "energy_above_hull_meV_per_atom": 360, "magnetic_order": "none"}, "notes_on_the_results": {"notes": ["By Löwdin's projections, N1's p orbital along the axis of Vzz holds 1.37 electrons, and the two across it 1.29 each on average; N2's p orbital along the axis of Vzz holds 1.39 electrons, and the two across it 1.27 each on average. These counts move charge from anions to cations, so they compare only between sites with like neighbours, and to about 0.03 electron. In our tests an imbalance of under 0.2 electron followed the gradient poorly."]}, "run_times": {"this_property": ["r²SCAN+rVV10 single point with electric field gradients (14 atoms, 144 k-points): 9 s on 16 vCPUs (AMD EPYC).", "r²SCAN+rVV10 single point (14 atoms, 144 k-points): 13 s on 16 vCPUs (AMD EPYC).", "Together these used 5.9 vCPU-minutes."]}}